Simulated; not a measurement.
{"formula": "Ta4Co3", "space_group": "P6/mmm", "property": "optical response and colour of a metal", "method": {"name": "r²SCAN", "program": "dft", "known_error": "In our tests on 21 metals, its reflectance near 633 nm missed the measured one by 4 percentage points in the median, but by 19 to 28 in copper, TiN and AuAl₂, and in an earlier test by 38 in VN."}, "notes": ["The spectrum is that of independent particles, without local fields or spin–orbit coupling. The free electrons' damping isn't calculated, but taken as 0.1 eV. The transitions between bands are smeared by 0.1 eV, and their lifetimes, which would smooth peaks and dips, are left out.", "A reflectance is a flat surface's at normal incidence, and the colour is that of its mirror reflection in daylight. They and ε are means over polarisations. The film is free-standing and has that mean ε, and the sunlight is AM1.5G. The sphere is far smaller than the wavelength, and a value for a range is a mean over photon energy. The dip is the lowest clear local minimum from 390 to 750 nm, and its place is only rough.", "These are the figures of the magnetic order that is given, and can change much with that order. The plasma energy and colour can be far off if the moments are false.", "The lowest plasmon is taken as the first energy at which ε₁ rises through zero with an ε₂ under 2, or under 5 if that zero is sharp. The strongest peak of energy loss can lie far higher. Over 8 eV ε₁ often grazes zero, so the plasmon can be many eV wide, and another zero could have counted. Its energy hasn't been tested against measurement.", "The remaining notes are on the crystal's structure and ground state.", "r²SCAN puts the magnetic metals Cr, Fe and Co too low in energy beside many of their compounds, so one that has been made can seem unstable, most of all where that element is among its competing phases.", "r²SCAN can give a metal moments that are too large, or that the real one lacks, and can choose the wrong order."], "values": {"unscreened_plasma_energy_of_free_electrons_eV": 3.49, "least_unscreened_plasma_energy_over_polarisations_eV": 3.06, "polarisation_of_plasmon_and_onset": "along c", "lowest_plasmon_eV": 21.66, "interband_onset_eV": null, "reflectance_percent": {"450 nm": 62, "550 nm": 59, "633 nm": 60, "650 nm": 61}, "permittivity_at_633_nm": {"ε1": -0.68, "ε2": 29}, "dip_in_reflectance": {"wavelength_nm": 570, "reflectance_percent": 58}, "interband_ε2": {"0.5 eV": 115, "0.75 eV": 69, "1 eV": 53, "1.25 eV": 45, "1.5 eV": 35, "2 eV": 28, "3 eV": 23, "5 eV": 8.6}, "plasmonic_quality_−ε1/ε2_at_633_nm": 0.02, "colour_CIELAB": {"L*": 82, "a*": 0, "b*": -2, "C*": 2}, "sunlight_absorbed_by_an_opaque_piece_percent": 35, "daylight_through_a_10_nm_film_percent": 14, "width_of_hyperbolic_range_eV": 0.0, "absorption_of_a_small_sphere_in_water_um2_per_um3": {"400 to 700 nm": 9.6, "700 to 1350 nm": 3.4}, "mean_interband_ε2_from_800_to_2500_nm": 59}, "structure": {"cell": {"a": 4.843, "c": 5.028}, "sites": [["Ta", "2c", "1/3", "2/3", 0], ["Ta", "2e", 0, 0, 0.2506], ["Co", "3g", 0.5, 0, 0.5]], "relaxed_in": "r²SCAN", "starting_structure": "a calculated one from the Alexandria database"}, "ground_state": {"method": "r²SCAN", "program": "dft", "energy_above_hull_meV_per_atom": 100, "magnetic_order": "antiferromagnetic"}, "notes_on_the_results": {"notes": ["The free electrons' plasma energy is 3.49 eV (3.1 across c and 4.2 along c). The plasmon is given for light polarised along c, where the crystal conducts best. That polarisation's ε₁ first rises through zero at 2.10 eV, but with an ε₂ of 18 that is too damped to count as a plasmon. The lowest zero that is sharp, or has little loss, is the plasmon at 21.66 eV.", "For light polarised along c, the ε₂ of the transitions between bands is already over 1 at 0.3 eV, the lowest energy that is looked at, so no onset is given. A clear window, in which it stays under 1 just above the plasmon, is looked for only where the plasmon lies under 5 eV.", "At 633 nm, by axis, ε is 1.4 + 34i across c and −4.8 + 18i along c. Depending on the polarisation, it reflects 61% across c and 58% along c, a contrast of 4 points by the unrounded values.", "The absorption of a small sphere of it in water has no strong, clear peak between 0.5 and 5 eV, but rises to 57 μm² per μm³ by 5 eV. The sphere's plasmon needs ε₁ near −3.5 and a small ε₂.", "From 0.84 eV to 2.10 eV, ε₁ is negative for one polarisation and positive for another, and that is the widest of several such stretches. But to count as hyperbolic it has to be larger in size than ε₂ in both, and no such range is 0.05 eV wide. Within that stretch it comes nearest at 1.08 eV, where ε is 7.8 + 47i across c and −37 + 61i along c."]}, "run_times": {"this_property": ["r²SCAN single point with independent-particle optics (14 atoms, 500 k-points, 238 bands, k·p interpolation between the k-points, spin-polarised): 3.0 min on 16 vCPUs (Intel Xeon)."]}}